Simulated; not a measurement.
{"formula": "C14H14BrNO", "space_group": "P-1", "property": "effective masses", "method": {"name": "r²SCAN+rVV10 without spin–orbit coupling or phonons, as the bare bands' conductivity masses, averaged over each edge's carriers at 300 K", "program": "The DFT code and BoltzTraP2 26.3.1"}, "notes": ["A carrier's mass is the harmonic mean over directions.", "The distance to the next band is the least at one k-point, among the states within 0.1 eV of the edge.", "A density-of-states mass gives the effective density of states at 300 K, and can lie under the conductivity mass where a band isn't parabolic.", "Values are capped at 50 mₑ. A heavier mass is only rough, and the interpolation's noise can make it far too light.", "Coordinates of k are in the reciprocal axes of the conventional cell.", "The remaining notes are on the crystal's structure and ground state.", "In a crystal of molecules, the gap in r²SCAN+rVV10 was typically 35 to 45% narrower than by G₀W₀ in our tests."], "caution": "The crystal's structure or ground state is in some doubt; see the notes after the results.", "values": {"electron_mass_mₑ": 8.4, "electron_masses_by_direction_mₑ": {"at 15° from a": 4.9, "at 11° from [01−1]": 7.2, "at 15° from [011]": "over 50"}, "electron_density_of_states_mass_mₑ": 8.4, "effective_density_of_conduction_states_at_300_K_per_cm3": 6.1e+20, "conduction_bottom_at": "zone-boundary point k = (0, 0, 0.5)", "distance_to_the_next_conduction_band_eV": 0.09, "hole_mass_mₑ": 4.4, "hole_masses_by_direction_mₑ": {"at 14° from [110]": 2.7, "at 19° from [1−1−1]": 5.2, "at 22° from the normal to the ab plane": 8.6}, "hole_density_of_states_mass_mₑ": 3.8, "effective_density_of_valence_states_at_300_K_per_cm3": 1.8e+20, "valence_top_at": "zone-boundary point k = (0.5, 0.5, 0)", "distance_to_the_next_valence_band_eV": 0.1}, "structure": {"cell": {"a": 7.983, "b": 8.804, "c": 9.576, "alpha": 66.94, "beta": 74.68, "gamma": 79.09}, "sites": [["C", "2i", 0.0035, 0.2121, 0.1713], ["C", "2i", -0.0071, 0.5986, 0.7041], ["C", "2i", 0.0608, 0.3494, 0.167], ["C", "2i", 0.1004, 0.691, 0.5738], ["C", "2i", 0.1573, 1.0215, 0.6956], ["C", "2i", 0.1598, 0.8365, 0.566], ["C", "2i", 0.2589, 0.1248, 0.5648], ["C", "2i", 0.2669, 0.9357, 0.4347], ["C", "2i", 0.3014, 0.2763, 0.5609], ["C", "2i", 0.319, 0.0804, 0.4293], ["C", "2i", 0.4007, 0.3754, 0.429], ["C", "2i", 0.428, 0.1843, 0.2973], ["C", "2i", 0.4706, 0.3286, 0.2965], ["C", "2i", 0.4118, 0.5607, 0.8383], ["H", "2i", 0.054, 0.5124, 0.2891], ["H", "2i", 0.0394, 0.1665, 0.0769], ["H", "2i", 0.1093, 1.0478, 0.8013], ["H", "2i", 0.1498, 0.4169, 0.0633], ["H", "2i", 0.1421, 0.6602, 0.4699], ["H", "2i", 0.2558, 0.3079, 0.6642], ["H", "2i", 0.3059, 0.8979, 0.3346], ["H", "2i", 0.3232, 0.0646, 0.9707], ["H", "2i", 0.3156, 0.5225, 0.799], ["H", "2i", 0.4311, 0.4936, 0.4219], ["H", "2i", 0.3458, 0.6205, 0.9213], ["H", "2i", 0.4668, 0.1852, 0.901], ["H", "2i", 0.4776, 0.1482, 0.1965], ["H", "2i", 0.5129, 0.5538, 0.1034], ["O", "2i", 0.3433, 0.1805, 0.9109], ["N", "2i", 0.1067, 0.8821, 0.6971], ["Br", "2i", 0.2254, 0.8013, 0.1182]], "relaxed_in": "r²SCAN+rVV10", "starting_structure": "a measured one from the Crystallography Open Database"}, "ground_state": {"method": "r²SCAN+rVV10", "program": "dft", "energy_above_hull_meV_per_atom": 166, "magnetic_order": "none"}, "notes_on_the_results": {"notes": ["Electrons, whose edge lies at the zone-boundary point k = (0, 0, 0.5): 4.87 mₑ at 15° from a, 7.23 at 11° from [01−1] and 70 at 15° from [011], with a harmonic mean of 8.38. Their density-of-states mass, with all bands and valleys, is 8.41 mₑ. At the edge's own wavevector, the next band lies 0.34 eV higher. Among the states within 0.1 eV of the edge, that vertical distance falls to about 0.09 eV.", "The remaining notes are on the crystal's structure and ground state.", "The crystal's relaxation moved far from the starting structure.", "Its volume ends 7% smaller and its cell's b ends 8% shorter than in the measured structure from which it began. The calculation leaves out thermal and zero-point expansion."], "on_the_method": {"known_error": "We have no test on crystals of molecules or on bands as narrow as its electrons' and holes', whose masses depend strongly on the functional, and whose real carriers often hop as small polarons."}}, "run_times": {"this_property": ["r²SCAN+rVV10 single point with band energies, 6 runs (62 atoms, 18 k-points): from 10 s (bands at 1 k-point) to 92 s (bands at 320 k-points) on 16 vCPUs, summing to 3.7 min.", "BoltzTraP2, band interpolation and Boltzmann transport (62 atoms, 6 bands, 421 irreducible k-points): 5 s on 4 vCPUs (AMD EPYC).", "Together these used 59 vCPU-minutes."]}}